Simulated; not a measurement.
{"formula": "Sc3Mg2Co", "space_group": "Cmmm", "property": "altermagnetism and spin splitting", "method": {"name": "r²SCAN", "program": "dft", "known_error": "Its classing of a given order agreed with a second analysis for all 137 antiferromagnets in our tests, so it is as sure as the calculated order and structure."}, "notes": ["The remaining notes are on the crystal's structure and ground state.", "r²SCAN puts the magnetic metals Cr, Fe and Co too low in energy beside many of their compounds, so one that has been made can seem unstable, most of all where that element is among its competing phases."], "caution": "The crystal's structure or ground state is in some doubt; see the notes after the results.", "structure": {"cell": {"a": 4.992, "b": 15.946, "c": 3.302}, "sites": [["Sc", "2a", 0, 0, 0], ["Sc", "4j", 0, 0.3815, 0.5], ["Mg", "4i", 0, 0.1983, 0], ["Co", "2b", 0.5, 0, 0]], "relaxed_in": "r²SCAN", "starting_structure": "a calculated one from the Alexandria database"}, "values": {"is_altermagnet": false, "largest_spin_moment_within_a_sphere_μB": 0.69}, "ground_state": {"method": "r²SCAN", "program": "dft", "energy_above_hull_meV_per_atom": 147, "magnetic_order": "antiferromagnetic", "kind_of_order_is_decided_in_this_method": false}, "notes_on_the_results": {"notes": ["In the calculated order, spins are parallel out to 8.28 Å, and opposed in all of the Co–Co pairs at 8.35 Å and in all at 8.98 Å. The real crystal's pattern can be another.", "It isn't an altermagnet, since a translation takes one spin's atoms to the other's, which makes the two spins' bands the same at every k-point. None of the orders that were searched is one.", "The remaining notes are on the crystal's structure and ground state.", "The magnetic order is undecided, since the lowest states are too close to rank with confidence. DFT often gives a metal weak moments that the real one lacks, so this one's may not be real."]}}